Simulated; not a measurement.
{"material": "amorphous C₄₁H₃₄Si₂₅ at 1.830 g/cm³", "family": "covalent amorphous films", "design": {"base": "C", "second": "H", "second_percent": 34, "third": "Si", "third_percent": 25, "fourth": null, "fourth_percent": 0, "packing": 78}, "nominal_atomic_percent": {"C": 41.0, "H": 34.0, "Si": 25.0}, "method": "One cell of this glass, which learned potentials quenched from the melt and DFT then relaxed. One cell's values scatter about the glass's. Springs hindered gas molecules from forming while it was hot, and where there is Si they also hinder any O from bonding to C or H. The density is an input. So fast a quench leaves far more dangling bonds than a real film has, and the composition may really crystallise or unmix. VASP then calculated the cells in r²SCAN+rVV10 at one k-point, without spin. A cell counts as relaxed if no force is over 0.15 eV/Å. A learned potential proposes how the ions follow a strain or a field, and directions in which it slides are pinned. That can leave one cell's modulus a fifth too high. The moduli are Voigt's averages, an upper bound. Neighbours are counted within 0.4 Å of the sum of their covalent radii but not across four-membered rings, and their means are over the atoms other than hydrogen. The mean bond length averages each kind of bond's median, and leaves out bonds to hydrogen. The formation energy is from the elements' crystals and molecules, whose runs had their own cutoff and k-meshes, with no correction. The electrons' responses are plain r²SCAN's. The spectrum is of independent electrons on a finer mesh, with the empty bands raised by HSE06's shift. The index is at 633 nm, from ε∞ in a finite field, with that spectrum's dispersion. A defect's absorption can pull a cell's index below √ε∞.", "check_against_measurements": {"summary": "Against measurements on deposited films, at their measured densities, this method's mean error, and its root-mean-square error in a change, were: Young's modulus 15% high and 31% (9 cases, and 4 with no value); index 31% high and 76% (10 cases, and 7 with no value); dielectric constant κ 4% low and 23% (13 cases, and 1 with no value). Over amorphous materials of all sorts, they were 1% high and 2% for 50 bond lengths, and 1% high and 13% for 53 coordination numbers. The index did no better than predicting no change. No formation energy or thermal conductivity was compared.", "properties": {"Young's modulus": {"bar": "missed, with an error in a change of 31%, against a bar of 22% and 143% for predicting no change", "least_change_taken_as_resolved": "37%"}, "dielectric constant κ": {"bar": "missed, with an error in a change of 23%, against a bar of 15% and 40% for predicting no change", "least_change_taken_as_resolved": "27%"}, "mean bond length": {"bar": "missed, with an error in a change of 2.7% among films, against a bar of 2% and 22% for predicting no change", "least_change_taken_as_resolved": "4%"}, "mean coordination number": {"bar": "missed, with an error in a change of 13% (15% among films), against a bar of 10% and 69% for predicting no change", "least_change_taken_as_resolved": "17%"}}, "failed": {"refractive index": "an error in a change of 76%, against a bar of 3.5% and 18% for predicting no change"}}, "caution": "Some of these results are doubtful; see the notes after them.", "atoms_in_the_cell": {"C": 53, "H": 44, "Si": 32}, "density_g_per_cm3": 1.83, "youngs_modulus_gpa": 103.036, "mean_coordination": 3.906, "mean_bond_length_angstrom": 1.863, "formation_energy_ev_per_atom": 0.087, "pressure_gpa": -3.877, "bulk_modulus_gpa": 50.932, "shear_modulus_gpa": 44.304, "failures": [], "structure_from_the_learned_potential": {"cubic_cell_side_angstrom": 11.275, "positions_angstrom": {"C": [[2.753, 0.147, 5.221], [2.805, 5.595, 6.26], [11.219, 3.6, 9.426], [3.226, 7.577, 3.53], [3.027, 2.571, 0.96], [10.676, 0.496, 7.007], [8.655, 3.293, 10.713], [3.417, 5.642, 1.06], [1.781, 5.655, 9.11], [1.291, 0.82, 9.212], [10.104, 9.589, 9.064], [3.343, 4.032, 6.459], [0.7, 6.064, 9.937], [10.898, 5.011, 10.102], [11.153, 3.417, 1.401], [5.31, 0.084, 1.58], [7.799, 11.036, 7.453], [0.082, 7.037, 5.237], [4.178, 10.972, 9.927], [5.401, 3.51, 1.987], [2.726, 3.107, 10.755], [0.092, 4.562, 6.77], [8.325, 0.86, 1.338], [2.237, 8.52, 8.002], [0.084, 2.033, 0.661], [4.882, 1.124, 9.661], [1.366, 1.601, 3.334], [9.557, 0.904, 9.69], [9.951, 2.844, 4.485], [5.364, 4.141, 9.355], [5.84, 1.674, 10.815], [2.717, 3.116, 7.682], [9.078, 2.703, 7.303], [7.355, 10.145, 10.603], [1.219, 7.813, 1.12], [2.261, 10.964, 0.709], [2.867, 4.323, 3.854], [3.498, 3.405, 4.998], [1.365, 4.432, 4.023], [2.122, 8.835, 9.555], [6.216, 4.379, 0.981], [5.414, 6.31, 4.537], [3.161, 0.123, 6.704], [4.618, 9.828, 8.987], [4.446, 6.712, 8.982], [4.234, 8.449, 0.517], [5.622, 7.748, 0.694], [4.68, 5.456, 9.868], [10.406, 8.783, 10.336], [9.016, 1.55, 4.672], [11.228, 10.235, 4.224], [4.691, 8.749, 6.114], [0.406, 1.364, 6.385]], "H": [[5.7, 9.809, 8.854], [4.586, 3.397, 4.829], [0.623, 9.607, 3.637], [8.197, 7.874, 0.744], [8.086, 1.621, 2.082], [0.543, 7.708, 4.526], [10.555, 5.156, 7.196], [0.564, 7.068, 1.589], [7.15, 4.714, 1.437], [10.262, 9.411, 11.223], [8.005, 1.811, 4.351], [9.657, 7.995, 10.455], [6.785, 0.156, 7.536], [8.311, 3.42, 6.982], [7.705, 10.096, 6.903], [4.159, 1.576, 3.3], [5.601, 8.408, 6.631], [5.737, 8.921, 3.496], [2.37, 8.161, 3.876], [3.206, 10.615, 4.629], [10.375, 6.77, 4.841], [5.438, 11.03, 2.61], [10.409, 10.508, 3.563], [5.512, 0.943, 8.784], [10.14, 8.956, 8.173], [4.378, 4.16, 6.771], [5.945, 7.797, 1.744], [7.373, 7.538, 9.836], [0.972, 8.791, 1.542], [8.729, 11.266, 1.862], [10.032, 5.457, 9.566], [9.319, 0.727, 4.033], [11.202, 7.571, 6.176], [9.283, 3.698, 4.315], [4.154, 0.594, 6.796], [1.304, 8.668, 7.447], [5.92, 3.411, 2.943], [9.301, 5.567, 1.124], [0.755, 4.068, 1.224], [5.98, 6.025, 5.422], [5.805, 4.278, 8.362], [5.35, 6.978, 8.427], [5.929, 5.962, 3.637], [10.836, 9.663, 5.059]], "Si": [[10.616, 2.996, 6.219], [2.986, 4.98, 10.624], [0.23, 3.13, 3.321], [3.025, 1.738, 4.24], [9.862, 4.424, 0.361], [0.806, 7.925, 10.551], [9.526, 2.694, 9.121], [1.204, 4.139, 8.177], [1.045, 5.455, 5.496], [0.995, 2.366, 10.329], [10.908, 0.013, 8.777], [2.281, 10.796, 10.16], [1.965, 1.348, 7.505], [6.674, 3.359, 10.687], [3.933, 2.794, 9.261], [4.856, 8.145, 4.426], [8.938, 0.967, 6.567], [4.824, 1.878, 1.146], [4.025, 10.398, 0.62], [0.953, 0.436, 4.753], [3.916, 8.348, 9.927], [2.993, 7.408, 1.614], [2.885, 6.682, 7.878], [1.657, 1.218, 1.482], [3.578, 5.979, 4.532], [7.185, 8.404, 11.05], [9.546, 1.56, 0.127], [5.212, 5.88, 0.375], [6.798, 0.226, 0.386], [3.677, 9.639, 7.313], [3.558, 4.062, 2.088], [8.467, 10.661, 9.265]]}}, "structure_relaxed_by_dft": {"cubic_cell_side_angstrom": 11.275, "positions_angstrom": {"C": [[2.743, 0.146, 5.198], [2.817, 5.601, 6.276], [11.225, 3.602, 9.421], [3.225, 7.579, 3.529], [3.03, 2.551, 0.958], [10.685, 0.572, 7.046], [8.674, 3.276, 10.73], [3.41, 5.607, 1.083], [1.809, 5.674, 9.115], [1.319, 0.809, 9.238], [10.131, 9.579, 9.027], [3.355, 4.036, 6.472], [0.704, 6.081, 9.911], [10.908, 5.031, 10.095], [11.18, 3.414, 1.394], [5.303, 0.04, 1.609], [7.832, 10.987, 7.398], [0.094, 7.045, 5.227], [4.14, 11.108, 9.569], [5.407, 3.465, 1.994], [2.749, 3.098, 10.747], [0.081, 4.585, 6.787], [8.274, 0.835, 1.299], [2.244, 8.544, 8.04], [0.084, 2.013, 0.652], [4.912, 1.175, 9.499], [1.364, 1.595, 3.33], [9.557, 0.89, 9.675], [9.941, 2.871, 4.456], [5.39, 4.177, 9.346], [5.812, 1.65, 10.778], [2.73, 3.128, 7.694], [9.068, 2.706, 7.301], [7.337, 10.095, 10.543], [1.193, 7.755, 1.126], [2.301, 10.925, 0.741], [2.889, 4.315, 3.872], [3.507, 3.396, 5.021], [1.358, 4.406, 4.061], [2.149, 8.871, 9.592], [6.221, 4.361, 0.977], [5.431, 6.367, 4.496], [3.175, 0.11, 6.676], [4.676, 9.915, 9.012], [4.473, 6.769, 9.026], [4.219, 8.426, 0.581], [5.623, 7.725, 0.761], [4.683, 5.484, 9.888], [10.421, 8.796, 10.326], [9.002, 1.571, 4.655], [11.149, 10.254, 4.249], [4.591, 8.672, 6.123], [0.431, 1.36, 6.392]], "H": [[5.734, 9.912, 8.758], [4.598, 3.369, 4.851], [0.535, 9.55, 3.736], [8.211, 7.979, 0.918], [8.02, 1.607, 2.039], [0.493, 7.643, 4.412], [10.568, 5.187, 7.262], [0.517, 7.007, 1.569], [7.157, 4.687, 1.444], [10.317, 9.466, 11.197], [7.98, 1.851, 4.371], [9.645, 8.034, 10.48], [6.786, 0.04, 7.411], [8.285, 3.416, 6.994], [7.823, 10.035, 6.847], [4.154, 1.582, 3.306], [5.135, 7.928, 6.717], [5.666, 9.075, 3.521], [2.37, 8.174, 3.869], [3.193, 10.62, 4.585], [10.351, 6.746, 4.941], [5.625, 11.093, 2.633], [10.37, 10.522, 3.532], [5.627, 1.054, 8.673], [10.187, 8.93, 8.144], [4.39, 4.181, 6.796], [5.925, 7.772, 1.818], [7.49, 7.405, 10.017], [0.931, 8.733, 1.555], [8.658, 11.234, 1.839], [10.053, 5.507, 9.562], [9.273, 0.76, 3.981], [0.014, 7.667, 6.124], [9.283, 3.729, 4.246], [4.179, 0.572, 6.765], [1.299, 8.687, 7.494], [5.946, 3.372, 2.943], [9.312, 5.579, 1.119], [0.806, 4.042, 1.212], [6.072, 6.076, 5.331], [5.817, 4.344, 8.345], [5.411, 7.05, 8.528], [5.873, 6.014, 3.554], [10.689, 9.739, 5.097]], "Si": [[10.593, 3.044, 6.188], [2.983, 4.978, 10.642], [0.231, 3.137, 3.313], [3.014, 1.757, 4.244], [9.889, 4.434, 0.359], [0.805, 7.929, 10.556], [9.537, 2.69, 9.119], [1.209, 4.14, 8.177], [1.05, 5.462, 5.509], [1.016, 2.374, 10.325], [10.934, 0.009, 8.816], [2.334, 10.781, 10.161], [2.005, 1.349, 7.514], [6.685, 3.359, 10.676], [3.952, 2.835, 9.239], [4.853, 8.179, 4.4], [8.923, 0.981, 6.539], [4.817, 1.849, 1.13], [3.919, 10.23, 1.061], [0.934, 0.431, 4.717], [3.926, 8.397, 9.972], [2.956, 7.337, 1.642], [2.914, 6.705, 7.883], [1.671, 1.258, 1.484], [3.588, 5.979, 4.542], [7.219, 8.38, 11.137], [9.527, 1.556, 0.121], [5.209, 5.868, 0.413], [6.768, 0.185, 0.317], [3.601, 9.627, 7.245], [3.561, 4.029, 2.114], [8.476, 10.637, 9.225]]}}, "notes_on_the_results": {"known_limit": "A later test found that the cells of amorphous C₄₁H₃₄Si₂₅ at 1.830 g/cm³ (a packing of 78) have partly unmixed. On average, H is 59% of the atoms in a cell's richer half and 13% in the other, where a random mix would give about 41% and 27%. The means over the cells may therefore depend on their size, and needn't be a uniform film's. "}, "run_times": ["melt and quenches on learned NEPs in LAMMPS, and an anneal on PET-MAD-S 1.6, 6 runs (129 to 130 atoms): 5,539 to 9,002 s each on 4 vCPUs (AMD EPYC).", "r²SCAN+rVV10 relaxation in VASP, 5 runs (129 to 130 atoms): 649 to 2,158 s each on 16 vCPUs (AMD EPYC).", "a step, with no result, 3 runs: 92 to 127 s each on 16 vCPUs (AMD EPYC).", "r²SCAN+rVV10 elastic constants in VASP, 5 runs (129 to 130 atoms): 1,043 to 1,533 s each on 16 vCPUs (AMD EPYC).", "HSE06 levels in VASP, 3 runs (129 to 130 atoms): 117 to 136 s each on 16 vCPUs (AMD EPYC).", "r²SCAN optical spectrum in VASP, 3 runs (129 to 130 atoms): 713 to 890 s each on 16 vCPUs (AMD EPYC)."]}